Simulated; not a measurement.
{"formula": "Ni3Ir", "space_group": "Pmmn", "property": "relaxed structure and formation energy", "method": {"name": "r²SCAN", "program": "dft", "known_error": "On magnetic metals in our tests, it missed measured formation enthalpies by 0.08 eV per atom and volumes by 2% on average. Its competing phases and elements may have used any of our builds. Put on one zero, their energies agreed within 0.13 meV per atom in nine of ten, but about one magnetic run in fifty ended in another state."}, "notes": ["A learned potential took the relaxation's first steps, and DFT finished it. No distortion of lower symmetry was looked for, except any that an order of spins or orbitals brings, so the crystal may be unstable against one.", "The values with spin–orbit coupling rest on a further run, with no atom moved and the spins started along c. All the others leave it out.", "The hull is built from a list of measured and predicted phases of these elements, in the same method. Most of those were relaxed by a learned potential and then loosely by DFT, which in a few left the potential's cell as it was.", "In our tests the cohesive energies of 22 transition metals missed by 0.4 eV per atom on average, and a compound carries its elements' errors in proportion.", "The states at the Fermi level are averaged over about 0.1 eV.", "A label such as Ni1 counts that element's sites, in the structure's order.", "The formation energy is relative to ferromagnetic fcc Ni and fcc Ir.", "The magnetic orders were compared without spin–orbit coupling, which is strong on Ir, and can change which is lowest.", "r²SCAN can give a metal moments that are too large, or that the real one lacks, and can choose the wrong order."], "structure": {"origin_choice": 2, "cell": {"a": 4.143, "b": 5.095, "c": 4.405}, "sites": [["Ni", "2a", 0.25, 0.25, 0.1669], ["Ni", "4e", 0.25, 0.001, 0.6625], ["Ir", "2b", 0.25, 0.75, 0.1664]], "relaxed_in": "r²SCAN", "before_relaxation": {"source": "a calculated one from the Alexandria database", "space_group": "Pmmn", "origin_choice": 2, "cell": {"a": 4.189, "b": 5.132, "c": 4.452}, "sites": [["Ni", "2a", 0.25, 0.25, 0.1651], ["Ni", "4e", 0.25, 0.001, 0.6624], ["Ir", "2b", 0.25, 0.75, 0.1659]]}}, "values": {"formation_energy_eV_per_atom": 0.025, "energy_above_hull_meV_per_atom": 36, "cohesive_energy_eV_per_atom": 5.25, "band_gap_eV": 0.0, "states_at_fermi_level_per_eV_per_atom": 1.08, "unenhanced_sommerfeld_coefficient_mJ_per_K2_per_mol_of_atoms": 2.55, "density_g_per_cm3": 13.16, "volume_Å3_per_atom": 11.62, "magnetic_order": "ferromagnetic", "kind_of_order_is_decided_in_this_method": true, "net_moment_μB_per_formula_unit": 3.42, "formation_energy_with_spin_orbit_eV_per_atom": 0.019, "band_gap_with_spin_orbit_eV": 0.0, "states_at_fermi_level_with_spin_orbit_per_eV_per_atom": 1.12, "dimensions_of_bonding": 3, "is_polar": false, "nearest_neighbours_Å": {"Ni–Ni": 2.52, "Ni–Ir": 2.53}, "neighbours": {"Ni1": "8 Ni (2 at 2.52, 4 at 2.55 and 2 at 2.56 Å) and 4 Ir (2 at 2.54 and 2 at 2.55 Å) [anticuboctahedron]", "Ni2": "8 Ni at 2.52 to 2.56 Å and 4 Ir (1 at 2.53, 2 at 2.54 and 1 at 2.56 Å) [anticuboctahedron]", "Ir": "12 Ni at 2.53 to 2.56 Å [anticuboctahedron]"}, "shortest_distances_of_other_pairs_Å": {"Ir–Ir": 3.6}, "lowest_mixture_of_other_formulas": [{"formula": "NiIr", "space_group": "I4_1/amd", "share_of_atoms": 0.5, "formation_energy_eV_per_atom": -0.021, "structure_is_from": "Alexandria"}, {"formula": "Ni", "share_of_atoms": 0.5}], "energy_above_that_mixture_meV_per_atom": 36}, "notes_on_the_results": {"notes": ["Another structure of this formula, one from Alexandria in space group Pnma, lies 21 meV per atom below the crystal. That structure has a formation energy of 0.004 eV per atom and 11.7 Å³ per atom, and is listed with 16 atoms in its primitive cell. On its own mesh of k-points, that structure's gap is zero in r²SCAN."]}, "run_times": {"relaxation_and_ground_state": ["The learned potential PET-OMat, first guess at the structure, which DFT may not use (8 atoms): 7 s on 4 vCPUs (AMD EPYC).", "r²SCAN single point, 12 runs (8 atoms): from 9 s (96 k-points, spin-polarised) to 1.9 min (490 k-points, spin-polarised, light settings) on 4 vCPUs, summing to 6.7 min.", "r²SCAN single point, 20 runs (spin-polarised): from 10 s (16 atoms, 252 k-points, light settings) to 26 s (8 atoms, 490 k-points, light settings) on 16 vCPUs, summing to 5.0 min.", "r²SCAN relaxation, 4 runs (spin-polarised): from 13 s (8 atoms, 896 k-points, 4 steps) to 25 s (8 atoms, 420 k-points, 6 steps) on 16 vCPUs (AMD EPYC), summing to 74 s.", "r²SCAN single point (8 atoms, 490 k-points, spin-polarised, light settings): 2.7 min on 16 vCPUs (AMD EPYC).", "r²SCAN single point with band energies (8 atoms, 896 k-points, bands at 390 k-points, spin-polarised): 25 s on 16 vCPUs (AMD EPYC).", "r²SCAN single point with density of states (8 atoms, 216 k-points, 1,728-point k-mesh for the density of states, spin-polarised): 10 s on 16 vCPUs (AMD EPYC).", "r²SCAN+SOC single point with density of states (8 atoms, 216 k-points, 1,728-point k-mesh for the density of states): 33 s on 16 vCPUs (AMD EPYC).", "Together these used 3.1 vCPU-hours."]}}